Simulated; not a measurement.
{"formula": "HgZnTe2", "space_group": "Pmn2_1", "property": "piezoelectric response", "method": {"name": "r²SCAN+rVV10, from the Berry phases and stresses of strained cells, the Born charges and the vibrations at Γ, at 0 K, with the response to a field in r²SCAN", "program": "dft", "known_error": "In our tests of r²SCAN on three crystals like wurtzite, d₃₃ was 2 to 20% from the measured one, and a soft crystal's coefficients, or those whose electrons' and atoms' parts largely cancel, can be much further off."}, "notes": ["The coefficients are the independent ones of one domain, in Voigt's notation, with x along a and y in the plane of a and b. e is for a held strain, and d for a free crystal. Both change sign in the inverted crystal.", "The remaining notes are on the crystal's structure and ground state.", "The ground state's two gaps alone don't show whether spin–orbit coupling has inverted the bands.", "With spin–orbit coupling a gap in r²SCAN+rVV10 is usually too narrow, unless the bands are inverted, so it needn't be nearer the real one than the gap without."], "caution": "Some of these results are doubtful; see the notes after them.", "values": {"largest_longitudinal_e_C_per_m2": 0.09, "largest_longitudinal_d_pC_per_N": 2.4, "largest_shear_d_pC_per_N": 6.4, "size_of_hydrostatic_d_pC_per_N": 1.1, "largest_longitudinal_g_mV_m_per_N": 19.6, "largest_thickness_coupling_k2_percent": 0.1, "largest_shear_thickness_coupling_k2_percent": 0.5, "largest_clamped_film_e31f_C_per_m2": 0.13, "largest_harvesting_figure_GPa": 0.13, "e_C_per_m2": {"e15": 0.07, "e24": 0.09, "e31": 0.1, "e32": 0.06, "e33": -0.01}, "d_pC_per_N": {"d15": 4.6, "d24": 6.4, "d31": 1.6, "d32": 0.3, "d33": -0.7}, "elastic_constants_GPa": {"C11": 70.7, "C12": 39.2, "C13": 28.4, "C22": 73.8, "C23": 27.9, "C33": 86.6, "C44": 14.6, "C55": 14.4, "C66": 16.6}}, "structure": {"cell": {"a": 4.429, "b": 7.731, "c": 7.295}, "sites": [["Hg", "2a", 0, 0.0959, 0], ["Zn", "2a", 0, 0.421, 0.4995], ["Te", "2a", 0, 0.0993, 0.6144], ["Te", "2a", 0, 0.4362, 0.1357]], "relaxed_in": "r²SCAN+rVV10", "starting_structure": "a calculated one from the Alexandria database"}, "ground_state": {"method": "r²SCAN+rVV10", "program": "dft", "energy_above_hull_meV_per_atom": 18, "magnetic_order": "none"}, "notes_on_the_results": {"notes": ["The longitudinal e is largest in size along (x, y, z) = (0.00, 0.82, 0.57), at +0.09 C/m². Of that, −0.32 comes from the electrons with the atoms held, and +0.41 from the atoms' shifts.", "A plate's most nearly longitudinal thickness vibration has a coupling k² of up to 0.1%, with the plate's normal along (x, y, z) = (0.00, 0.82, 0.58). Along it, the static permittivity with the cell held is 14.1, and the stiffness against stretching is 68 GPa. A shear thickness vibration's k² is up to 0.5%, with the normal along b. Its motion is along (x, y, z) = (0.00, 0.00, 1.00), with an e of 0.09 C/m² in size and a stiffness at zero field of 14.6 GPa. The static permittivity along that normal is 13.9.", "In a film that its substrate holds in the plane, the transverse coefficient e₃₁,f, which is the charge on its faces for a stretch in the plane, is up to 0.13 C/m² in size, with the film's normal along (x, y, z) = (0.00, 0.90, 0.44). With that normal, e₃₁,f is −0.13 C/m² for a stretch along (x, y, z) = (0.00, −0.44, 0.90), against 0.00 for one across that. Of the −0.13, +0.76 comes from the electrons with the atoms held, and −0.89 from the atoms' shifts. The harvesting figure e₃₁,f²/ε is up to 0.13 GPa, with the normal along (x, y, z) = (0.00, 0.90, 0.44), where the film's relative permittivity is 14.0.", "In size, the largest longitudinal d is 2.4 pC/N, along (x, y, z) = (0.00, 0.84, 0.55). The largest voltage coefficient g of a plate with electrodes on its faces, which is d over the free crystal's permittivity, both along its normal, is 19.6 mV m/N, along (x, y, z) = (0.00, 0.84, 0.54). The largest shear coefficient of any cut is 6.4 pC/N in size, with the field along b, and the shear in a plane that contains the field. The hydrostatic coefficient, which is the polarisation that an equal pressure on all sides gives, is 1.1 pC/N in size. For a field along the polar axis, in whichever sense gives the larger result, the least of the three principal strain coefficients is −0.7 pC/N. That is no further from zero than its error of 0.8 pC/N, so its sign isn't settled.", "The electrons' and the atoms' parts largely cancel, so e and the figures that follow from it are rough.", "The lowest vibration at Γ, at 11 cm⁻¹, is too near zero to tell whether the crystal would distort.", "Spin–orbit coupling may invert the bands, and these values, which leave it out, could then be far off.", "The remaining notes are on the crystal's structure and ground state.", "Another structure of this formula, one built by analogy in space group I-42d, lies 16 meV per atom below the crystal.", "In r²SCAN+rVV10, a gap as narrow as this crystal's is often half the real one, or less."]}, "run_times": {"this_property": ["r²SCAN+rVV10 finite-difference Γ-point phonons with their ground state (8 atoms, 160 k-points): 2.4 min on 16 vCPUs (Intel Xeon).", "r²SCAN DFPT permittivity and Born charges with their ground state (8 atoms, 160 k-points, further k-points of its own for the field's response): 64 s on 16 vCPUs (Intel Xeon).", "r²SCAN+rVV10 single point with Berry-phase polarisation, 7 runs (8 atoms, 420 k-points): 13 to 38 s each on 16 vCPUs (Intel Xeon), summing to 3.0 min.", "Together these used 1.7 vCPU-hours."]}}